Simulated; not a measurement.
{"formula": "La2Ru2In3", "space_group": "P-1", "property": "relaxed structure and formation energy", "method": {"name": "r²SCAN", "program": "dft", "known_error": "On alloys and other crystals with few anions or none in our tests, it missed measured formation enthalpies by 0.05 eV per atom and volumes by 1.5% on average. Its competing phases and elements may have used any of our builds. Put on one zero, their energies agreed within 0.13 meV per atom in nine of ten, but about one magnetic run in fifty ended in another state."}, "notes": ["The hull is built from a list of measured and predicted phases of these elements, in the same method. Most of those were relaxed by a learned potential and then loosely by DFT, which in a few left the potential's cell as it was.", "In our tests the cohesive energies of 22 transition metals missed by 0.4 eV per atom on average, and a compound carries its elements' errors in proportion.", "The states at the Fermi level are averaged over about 0.1 eV.", "A label such as In1 counts that element's sites, in the structure's order.", "The formation energy is relative to double hcp La, hcp Ru and tetragonal In."], "values": {"formation_energy_eV_per_atom": -0.458, "energy_above_hull_meV_per_atom": 46, "cohesive_energy_eV_per_atom": 4.41, "band_gap_eV": 0.0, "states_at_fermi_level_per_eV_per_atom": 0.33, "unenhanced_sommerfeld_coefficient_mJ_per_K2_per_mol_of_atoms": 0.77, "density_g_per_cm3": 8.34, "volume_Å3_per_atom": 23.46, "magnetic_order": "none", "dimensions_of_bonding": 3, "is_polar": false, "nearest_neighbours_Å": {"La–Ru": 2.51, "Ru–In": 2.74}, "neighbours": {"La": "3 Ru (1 at 2.51, 1 at 3.06 and 1 at 3.42 Å), 8 In at 3.25 to 3.59 Å and 1 La at 3.65 Å", "Ru": "3 La (1 at 2.51, 1 at 3.06 and 1 at 3.42 Å), 5 In at 2.74 to 3.03 Å and 1 Ru at 3.36 Å", "In1": "4 Ru (2 at 2.74 and 2 at 2.81 Å), 2 In at 3.14 Å and 6 La (2 at 3.41, 2 at 3.51 and 2 at 3.59 Å) [distorted icosahedron]", "In2": "3 Ru (1 at 2.84, 1 at 2.91 and 1 at 3.03 Å), 3 In (1 at 2.88, 1 at 3.13 and 1 at 3.14 Å) and 5 La at 3.25 to 3.56 Å"}, "lowest_mixture_of_other_formulas": [{"formula": "LaRuIn2", "space_group": "Cmcm", "share_of_atoms": 0.571, "formation_energy_eV_per_atom": -0.518, "structure_is_from": "OQMD"}, {"formula": "La3Ru2In3", "space_group": "C2/m", "share_of_atoms": 0.381, "formation_energy_eV_per_atom": -0.547, "structure_is_by_analogy": true}, {"formula": "Ru", "share_of_atoms": 0.048}], "energy_above_that_mixture_meV_per_atom": 46}, "structure": {"cell": {"a": 4.417, "b": 5.314, "c": 7.749, "alpha": 70.63, "beta": 77.83, "gamma": 75.1}, "sites": [["La", "2i", 0.4031, 0.5352, 0.7745], ["Ru", "2i", 0.4127, 0.0696, 0.203], ["In", "1a", 0, 0, 0], ["In", "2i", 0.1052, 0.1827, 0.5657]], "relaxed_in": "r²SCAN", "before_relaxation": {"source": "a calculated one from the Alexandria database", "space_group": "P-1", "cell": {"a": 4.463, "b": 5.398, "c": 7.812, "alpha": 69.8, "beta": 76.13, "gamma": 71.14}, "sites": [["La", "2i", 0.391, 0.5151, 0.7766], ["Ru", "2i", 0.4048, 0.0537, 0.2016], ["In", "1a", 0, 0, 0], ["In", "2i", 0.1227, 0.178, 0.5569]]}}, "notes_on_the_results": {"notes": ["DFT reaches this structure both by itself and after a learned potential has taken the relaxation's first steps. No distortion of lower symmetry was looked for, except any that an order of spins or orbitals brings, so the crystal may be unstable against one.", "Another structure of this formula, one built by analogy with a form of Ce₂Ru₂In₃, in space group Pnma, lies 10 meV per atom below the crystal. That structure has a formation energy of −0.468 eV per atom and 23.1 Å³ per atom, and is listed with 28 atoms in its primitive cell. On its own mesh of k-points, that structure's gap is zero in r²SCAN.", "No lower state came from starting with parallel spins."]}, "run_times": {"relaxation_and_ground_state": ["The learned potential PET-MAD, first guess at the structure, which DFT may not use (7 atoms): 11 s on 4 vCPUs (AMD EPYC).", "r²SCAN single point, 3 runs (7 atoms): from 16 s (192 k-points, light settings) to 20 s (60 k-points, spin-polarised) on 4 vCPUs (AMD EPYC), summing to 56 s.", "r²SCAN single point, 3 runs (7 atoms): from 9 s (192 k-points, spin-polarised, light settings) to 18 s (594 k-points) on 16 vCPUs (AMD EPYC), summing to 36 s.", "r²SCAN relaxation, 3 runs (7 atoms): from 11 s (90 k-points, 7 steps) to 46 s (252 k-points, 13 steps) on 16 vCPUs (AMD EPYC), summing to 71 s.", "r²SCAN single point with band energies (7 atoms, 315 k-points, bands at 709 k-points): 17 s on 16 vCPUs (AMD EPYC).", "Together these used 38 vCPU-minutes."]}}